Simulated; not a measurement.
{"formula": "C2H5N3NaO4PS", "space_group": "P-1", "property": "refractive index and optical absorption", "method": {"name": "r²SCAN+rVV10 by independent particles, moved to HSE06's gap, without excitons, local fields, phonons or spin–orbit coupling", "program": "dft", "known_error": "In our tests on 54 crystals with direct gaps over 1.2 eV, it missed the refractive index measured below the gap by 3% on average, while Abbe numbers were about a quarter too high, and absorption near the edge was often only half the measured."}, "notes": ["Local fields would lower the index and the absorption most for light polarised perpendicular to its layers. In our tests on four layered semiconductors, that index less the one within the layers was 0.2 to 0.6 too high, so a large birefringence may be half the real one, and a small one many times too small or of the wrong sign.", "Coordinates of k are in the reciprocal axes of the conventional cell.", "The remaining notes are on the crystal's structure and ground state.", "The gap in r²SCAN+rVV10 is typically 20 to 30% too narrow, by our tests."], "caution": "The crystal's structure or ground state is in some doubt; see the notes after the results.", "values": {"refractive_index_at_long_wavelengths": 1.69, "electronic_permittivity": 2.86, "refractive_index_at_589_nm": 1.72, "refractive_index_at_589_nm_by_polarisation": {"at 50° from c": 1.57, "at 27° from b": 1.73, "at 46° from a": 1.83}, "birefringence_at_long_wavelengths": 0.242, "birefringence_at_589_nm": 0.26, "abbe_number": 39, "onset_of_direct_absorption_at_1_per_μm_eV": 5.07, "onset_above_band_gap_eV": 0.13, "onset_of_direct_absorption_at_10_per_μm_eV": 6.13, "direct_absorption_at_589_nm_per_μm": 0, "efficiency_of_an_ideal_solar_cell_0.5_μm_thick_by_direct_absorption_percent": 0.0}, "structure": {"cell": {"a": 5.771, "b": 6.635, "c": 10.362, "alpha": 91.76, "beta": 94.12, "gamma": 107.23}, "sites": [["Na", "2i", -0.0342, 0.3417, 0.2796], ["C", "2i", 0.2488, 1.0104, 0.1498], ["C", "2i", 0.3127, 0.7114, 0.0247], ["P", "2i", 0.4953, 0.2196, 0.7264], ["O", "2i", 0.166, 0.1625, 0.1424], ["O", "2i", 0.2614, 0.6064, 0.9197], ["O", "2i", 0.3641, 0.6558, 0.6004], ["O", "2i", 0.3238, 0.607, 0.3376], ["N", "2i", 0.1907, 0.8553, 0.0511], ["N", "2i", 0.4001, 0.9896, 0.2497], ["N", "2i", 0.4889, 0.6985, 0.1146], ["H", "2i", 0.0561, 0.8583, 0.9803], ["H", "2i", 0.3426, 0.6522, 0.5052], ["H", "2i", 0.4209, 0.4102, 0.9057], ["H", "2i", 0.4557, 0.5564, 0.6184], ["H", "2i", 0.5368, 0.8826, 0.6832], ["S", "2i", 0.1667, 0.1235, 0.6432]], "relaxed_in": "r²SCAN+rVV10", "starting_structure": "a calculated one from the Materials Project"}, "ground_state": {"method": "r²SCAN+rVV10", "program": "dft", "energy_above_hull_meV_per_atom": 99, "magnetic_order": "none"}, "notes_on_the_results": {"notes": ["Every transition is moved up by 0.90 eV, which makes the least direct gap 4.96 eV, as in HSE06. The band gap in HSE06 is 4.93 eV, and without phonons nothing is absorbed between the two.", "The transition across r²SCAN+rVV10's least direct gap, at the zone-boundary point k = (0.5, 0, −0.5), is forbidden or nearly so: its Kane energy 2|p|²/m is under 0.01 eV. The first transition at that point whose mean Kane energy is 1 eV or more lies 1.32 eV higher.", "Some polarisation reaches 1 per μm at 5.03 eV, and at 5.43 eV all of them do, a spread of 0.39 eV. The first polarisation lies at 39° from a and the last at 32° from b, 85° apart. In between, the strongest absorption falls back to 0.85 per μm, at 5.24 eV.", "Up to 12 eV, the mean ε₂, smoothed, has peaks of 3.8 at 7.1 eV and 2.6 at 8.8 eV.", "The onsets share the error of HSE06's gap. In our tests on crystals other than halides to which it gave 4 to 6 eV, HSE06 missed 14 measured band gaps by 0.4 eV on average, nearly always too narrow, and 28 edges of absorption by as much, either way.", "The remaining notes are on the crystal's structure and ground state.", "The crystal's relaxation moved far from the starting structure."]}, "run_times": {"this_property": ["HSE06 single point with band energies (34 atoms, 18 k-points, bands at 8 k-points): 34 s on 16 vCPUs (AMD EPYC).", "r²SCAN+rVV10 single point with independent-particle optics, 2 runs (34 atoms, 60 k-points): 29 s (1 k-point for the optics, 54 empty bands) and 4.5 min (88 empty bands) on 16 vCPUs (AMD EPYC).", "Together these used 89 vCPU-minutes."]}}